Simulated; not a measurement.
{"formula": "Nb3GaC", "space_group": "Cmcm", "property": "electron–phonon coupling and superconductivity", "method": {"name": "Harmonic phonons and their coupling to the electrons by linear response in r²SCAN, without spin–orbit coupling, and then the isotropic Eliashberg equations, with an assumed μ* of 0.13, the conventional value (arXiv:cond-mat/9604124), which we take at the phonons' root mean square energy", "program": "dft", "known_error": "In our tests on 39 superconductors it gave 0.3 to 5.5 times the measured transition temperature, and typically 1.3 times, on 20 its λ was typically 1.5 times the value inferred from experiment, and a few metals that hardly superconduct, or don't, got transitions of up to 12 K."}, "notes": ["The mesh of phonons stands for a supercell 13 Å wide. The electrons' smearing of 0.4 eV, with which the phonons were calculated, can hide a weak charge-density wave. For the sums over the Fermi surface, the phonons and their coupling were interpolated onto a much denser mesh.", "Our own script gets the gap at 0 K, which is Δ and not 2Δ, from the isotropic transition by Mitrović's fit, the coherence length from that gap, and the penetration depth from λ and the plasma energy, as means over directions for a crystal without defects."], "values": {"electron_phonon_coupling_lambda": 0.51, "lambda_by_the_element_that_moves": {"Nb": 0.36, "Ga": 0.11, "C": 0.05}, "three_lowest_branches_share_of_lambda_percent": 24, "most_strongly_coupled_share_of_the_zone_that_gives_half_of_lambda_percent": 37, "superconducting_temperature_K": 1.7, "superconducting_temperature_at_other_mu_star_K": {"0.10": 2.9, "0.16": 0.95}, "superconducting_temperature_anisotropic_K": 2.1, "superconducting_temperature_by_mcmillans_formula_K": 2.0, "superconducting_temperature_by_allen_and_dynes_formula_K": 2.0, "superconducting_gap_meV": 0.27, "gap_spread_percent": 62, "london_penetration_depth_nm": 73, "coherence_length_nm": 190, "sommerfeld_coefficient_with_phonon_enhancement_mJ_per_K2_per_mol_of_formula_units": 8.2, "states_of_both_spins_at_fermi_level_per_eV_per_atom": 0.46, "plasma_energy_eV": 3.3, "root_mean_square_fermi_speed_1e6_m_per_s": 0.37, "coupling_weighted_logarithmic_mean_phonon_energy_meV": 21, "coupling_weighted_root_mean_square_phonon_energy_meV": 29, "lambda_times_mean_square_phonon_energy_meV2": 440, "phonon_energy_below_which_half_of_lambda_lies_meV": 20, "highest_phonon_energy_meV": 84}, "structure": {"cell": {"a": 3.293, "b": 10.716, "c": 8.425}, "sites": [["Nb", "4c", 0, 0.0502, 0.25], ["Nb", "8f", 0, 0.3684, 0.0515], ["Ga", "4c", 0, 0.7444, 0.25], ["C", "4a", 0, 0, 0]], "relaxed_in": "r²SCAN", "starting_structure": "a calculated one from the Open Quantum Materials Database"}, "ground_state": {"method": "r²SCAN", "program": "dft", "energy_above_hull_meV_per_atom": 0, "magnetic_order": "none"}, "notes_on_the_results": {"notes": ["The anisotropic transition temperature is from equations that let the gap vary over the Fermi surface, and follow the density of states away from the Fermi level. At a quarter of that temperature, the middle 90% of the states at the Fermi level have gaps of 0.20 to 0.38 meV, a spread of 62% of their mean.", "With an eighth of the points on the mesh for the Fermi surface, λ comes out within 1%, and the transition within 0.1 K. The full mesh's density of states is within 3% of the converged one. The phonons' own mesh wasn't refined. At q = (0, 0, 0.5), q = (0, 1, 0.5) and q = (0.5, 0.5, 0) in the reciprocal axes of the cell that is given, where a distortion would double the primitive cell, the phonons are merely interpolated, so an instability there could be missed."]}, "run_times": {"this_property": ["r²SCAN single point (10 atoms, 80 k-points): 6 s on 4 vCPUs (Intel Xeon 6975P-C).", "r²SCAN single point (10 atoms, 600 k-points): 12 s on 16 vCPUs (AMD EPYC).", "r²SCAN relaxation (10 atoms, 288 k-points, 2 steps): 14 s on 4 vCPUs (Intel Xeon Platinum 8488C).", "r²SCAN DFPT electron–phonon coupling with its ground state, Boltzmann resistivity and Eliashberg equations (10 atoms, 324 k-points, 12-point q-mesh, 6,144-point fine k- and q-mesh): 93 min on 60 vCPUs (Intel Xeon).", "Together these used 93 vCPU-hours."]}}